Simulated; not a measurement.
{"step": "SiH2N(C(CH3)(NCH3))(CH3)* → SiHN(C(CH3)(NCH3))(CH3)* + H*", "face": "CoSi₂(110)", "about": "Part of a network of reactions for the thermal atomic layer deposition of CoSi2 on itself. The slab was cut from the crystal at rev-vdW-DF2's lattice (a = 5.349 Å), and is 7.6 Å thick, with its lowest 60% of atoms held and Co and Si outermost. In rev-vdW-DF2 its surface energy is 16% above that of the lowest face that was tried, (111), at chemical potentials midway between those of the film's equilibria with its two neighbouring solids. In rev-vdW-DF2's tests of this slab with Cl, CO and an adatom, a finer k-mesh than the energies' moved an energy of adsorption by up to 0.03 eV (1.8%), a wider cell (where the site was the same) by 0.02 eV (1.3%), and more held layers by 0.03 eV (1.8%), where the percentages are of those energies' mean size.", "method": "Plane-wave PAW DFT in our DFT code. rev-vdW-DF2 made the structures and vibrations, from starts that learned potentials proposed, and r²SCAN+rVV10, optB88-vdW and RPBE are single points on those structures. optB88-vdW is close kin to rev-vdW-DF2, so their agreement shows little, and RPBE has no dispersion, so it binds large fragments too weakly. A star marks what is adsorbed. Each fragment is alone in its cell on a clean face, where a film that grows is crowded and rough. Energies are electronic, with no zero-point energy unless they say so. The slab is Co30Si60, with its lowest 54 atoms held, in a cell of 1.21 nm² by 25 Å, with a dipole correction. Its k-mesh is 2×2 shifted for structures and 3×3 shifted for energies, which are extrapolated from a Gaussian smearing of 0.2 eV. Each energy had a search for lower electronic states. rev-vdW-DF2's also tested for a magnet, and the other methods have spin only where it found one. Wavenumbers are with the slab held still, so by the reduced mass the stretch of a bond to one of its atoms is too low, by up to about half where that atom is much the lighter. Reactants and products are each at their lowest found, and apart, from runs that aren't among those timed here. Atoms count as bonded within 1.22 times the sum of their covalent radii plus 0.1 Å, and hollows of different stacking aren't told apart.", "search": "The learned potential PET-MAD began 18 scans and 40 guesses with the bonds half made, and refined the lowest, which it also tried at 24 other places. Another learned potential climbed from 32 copies of the lowest tops. DFT tried 3 of the lowest paths, and a lower one may exist. Moves between sites and conformers are taken to be faster than the step. One calculator jumped between all these structures, which is the likely cause of any warning on its trajectory's energy.", "known_errors": ["Against 15 barriers of small molecules on Ru, Rh, Ir and NiAl, derived from measurements (three are those of functionals that match molecular beams, one of them RPBE), the mean absolute error was 0.41 eV (46% of the mean size) in rev-vdW-DF2, 0.50 (55%) in r²SCAN+rVV10, 0.35 (39%) in optB88-vdW and 0.16 (18%) in RPBE. On average rev-vdW-DF2 put the 7 from the gas 0.56 eV (77%) too low, the 5 splittings on the surface 0.29 eV (31%) too low and the 3 recombinations 0.28 eV (22%) too high. In rev-vdW-DF2, 29 differences between them of over 0.2 eV (0.87 on average) were 58% off, and 86% had the right sign. So rev-vdW-DF2 missed our pass mark (0.2 eV and 25%, with differences under 50% off and 85% right in sign). RPBE met it. Trends between faces are barely tested. No measured case had a halogen, a precursor or a large ligand, or was on Mo or a silicide.", "A random 162 steps were searched again on PET-MAD alone, about three times as hard and from another seed. In rev-vdW-DF2 its top was over 0.1 eV lower (about 14% of a typical barrier) in 24, and that much higher in 11. Only 10 of the lower ones were converged saddles that lead to the products, and those were at most 0.5 eV lower.", "As a test of the program alone, VASP made r²SCAN+rVV10 single points on the same structures for 1099 steps of smaller fragments without spin. Its barriers differed from our DFT code's by a mean 0.004 eV (0.6% of their mean size), and by at most 0.03."], "outcome": "The top is a saddle that was converged on DFT's forces, with a negative curvature along its mode. DFT relaxations from its two sides gave the structures before and after it. Those could stop at 0.05 eV/Å, so either may be a shelf and no true minimum.", "top_above_the_reactants_eV": {"rev-vdW-DF2": 0.13, "r²SCAN+rVV10": 0.09, "optB88-vdW": 0.18, "RPBE": 0.13, "range": "0.09 eV, 68% of their mean size (0.09 eV without RPBE)"}, "reaction_energy_eV": {"rev-vdW-DF2": 0.07, "r²SCAN+rVV10": 0.06, "optB88-vdW": 0.07, "RPBE": 0.05, "range": "0.02 eV, of values near zero (0.01 eV without RPBE)", "signs": "agree"}, "rates": {"about": "By transition-state theory, at kT/h over the highest in free energy of the top and the two sides, with no tunnelling, diffusion or count of equivalent paths. Where two fragments meet, a constant is per site, and is to be multiplied by both coverages. The adsorbate's atoms vibrate harmonically on a rigid slab, with imaginary modes and those under 50 cm⁻¹ raised to that, which understates the entropy of what is loosely bound.", "°C": [200, 300, 400], "forward": {"rev-vdW-DF2_zero_point_change_to_the_top_eV": -0.06, "rev-vdW-DF2_prefactor_over_the_top_at_300_°C_per_s": "1.2e+13", "log10_rate_constant_per_s": {"rev-vdW-DF2": [12.2, 12.4, 12.6], "r²SCAN+rVV10": [12.6, 12.7, 12.8], "optB88-vdW": [11.7, 12.0, 12.2], "RPBE": [12.2, 12.4, 12.5], "range": [0.9, 0.7, 0.6], "range_without_RPBE": [0.9, 0.7, 0.6]}}, "backward": {"rev-vdW-DF2_zero_point_change_to_the_top_eV": -0.04, "rev-vdW-DF2_prefactor_over_the_top_at_300_°C_per_s": "8.2e+12", "log10_rate_constant_per_s": {"rev-vdW-DF2": [12.6, 12.7, 12.8], "r²SCAN+rVV10": [12.9, 12.9, 13.0], "optB88-vdW": [12.1, 12.3, 12.4], "RPBE": [12.4, 12.5, 12.6], "range": [0.8, 0.6, 0.6], "range_without_RPBE": [0.8, 0.6, 0.6]}}}, "in_rev-vdW-DF2": {"apart": {"SiH2N(C(CH3)(NCH3))(CH3)*": "N to 1 Si; C to 1 Si; Si to 1 Co and 1 Si; H to 1 Co", "SiHN(C(CH3)(NCH3))(CH3)*": "N to 1 Si; C to 1 Si; Si to 1 Co and 1 Si", "H*": "H to 1 Co and 1 Si"}, "along_the_path": {"before": {"eV_against_the_top_on_the_structures_mesh": -0.13, "parting_Si16–H18_Å": 1.7, "bonded": "N to 1 Si; C to 1 Si; Si to 1 Co and 1 Si; H to 1 Co"}, "top": {"eV_against_the_top_on_the_structures_mesh": 0.0, "parting_Si16–H18_Å": 2.25, "bonded": "N to 1 Si; C to 1 Si; Si to 1 Co and 1 Si; H to 1 Co"}, "after": {"eV_against_the_top_on_the_structures_mesh": -0.01, "parting_Si16–H18_Å": 2.52, "bonded": "N to 1 Si; C to 1 Si; Si to 1 Co and 1 Si; H to 1 Co and 1 Si"}}, "at_the_top": {"bonds_to_the_slab_Å": {"N5–Si(s)": [1.76], "C6–Si(s)": [2.02], "Si16–Co(s)": [2.19], "Si16–Si(s)": [2.4], "H18–Co(s)": [1.53]}, "own_bonds_Å": {"C1–N5": 1.46, "N5–C6": 1.46, "C6–C7": 1.53, "C6–N11": 1.47, "N11–C12": 1.46, "N11–Si16": 1.71, "Si16–H17": 1.5}, "bader_charge_e": -1.08, "bader_charges_e": {"C1": 0.32, "N5": -1.39, "C6": 0.12, "C7": 0.01, "N11": -1.43, "C12": 0.34, "Si16": 1.74}, "work_function_eV": {"clean": 5.09, "with_it": 4.28}, "d_band_centre_of_the_bonded_atoms_when_clean_eV": -1.17, "largest_move_of_a_slab_atom_Å": 0.19, "wavenumbers_cm-1": "411i 68 88 126 169 191 204 226 254 257 268 277 287 323 348 372 456 458 496 537 653 728 786 850 906 1008 1031 1051 1079 1089 1116 1125 1174 1221 1343 1388 1398 1410 1423 1426 1437 1446 1462 1765 2128 2896 2906 2924 2945 2958 2983 2988 3005 3006", "structure_Å": "C1 0.00 0.00 2.65; H2 0.21 -0.41 3.64; H3 -0.01 1.10 2.72; H4 -1.01 -0.32 2.35; N5 0.96 -0.47 1.65; C6 2.39 -0.34 1.92; C7 2.72 0.88 2.80; H8 2.27 1.80 2.39; H9 3.81 1.02 2.84; H10 2.36 0.74 3.83; N11 2.95 -1.54 2.55; C12 2.24 -2.12 3.69; H13 2.81 -2.97 4.08; H14 2.10 -1.39 4.51; H15 1.25 -2.50 3.38; Si16 4.34 -2.28 1.89; H17 5.02 -3.01 3.00; H18 5.76 -0.64 1.29; Si(s) 0.47 -0.92 0.02; Si(s) 3.21 -0.06 0.09; Co(s) 5.17 -1.38 0.08; Si(s) 4.38 -3.71 -0.03"}}, "run_times": ["a search for a fragment's poses with the learned potential PET-MAD (108 atoms): 1,464 s on 16 vCPUs (Intel Xeon).", "a search for a step's saddles with the learned potential PET-MAD (108 atoms): 680 s on 16 vCPUs (Intel Xeon).", "rev-vdW-DF2 search for a saddle and its ends in our DFT code, with the learned potential PET-MAD choosing the steps (108 atoms): 634 s on 16 vCPUs (AMD EPYC).", "rev-vdW-DF2 relaxation of a slab in our DFT code (90 atoms): 25 s on 16 vCPUs (AMD EPYC).", "rev-vdW-DF2 single point on a slab in our DFT code, with a search for lower electronic states, 3 runs (90 to 108 atoms): 59 to 1,018 s each on 16 vCPUs (AMD EPYC, Intel Xeon).", "r²SCAN+rVV10 single point on a slab in our DFT code, with a search for lower electronic states, 2 runs (90 to 108 atoms): 132 to 237 s each on 16 vCPUs (AMD EPYC, Intel Xeon).", "optB88-vdW single point on a slab in our DFT code, with a search for lower electronic states, 2 runs (90 to 108 atoms): 154 to 175 s each on 16 vCPUs (AMD EPYC, Intel Xeon).", "RPBE single point on a slab in our DFT code, with a search for lower electronic states, 2 runs (90 to 108 atoms): 38 to 95 s each on 16 vCPUs (AMD EPYC, Intel Xeon).", "searches for saddles and their ends with a learned potential, and not DFT (108 atoms): 24 s on one shared H100.", "rev-vdW-DF2 force constants of an adsorbate by finite differences in our DFT code, 3 runs (108 atoms): 567 to 2,721 s each on 16 vCPUs (AMD EPYC, Intel Xeon)."]}